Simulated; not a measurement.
{"formula": "CsNaPtCl6", "space_group": "P312", "property": "effective masses", "method": {"name": "r²SCAN+rVV10 without spin–orbit coupling or phonons, as the bare bands' conductivity masses, averaged over each edge's carriers at 300 K", "program": "The DFT code and BoltzTraP2 26.3.1"}, "notes": ["A carrier's mass is the harmonic mean over directions.", "The distance to the next band is the least at one k-point, among the states within 0.1 eV of the edge.", "Spin–orbit coupling on its heavy atoms can change the masses markedly.", "Coordinates of k are in the reciprocal axes of the conventional cell.", "The remaining notes are on the crystal's structure and ground state.", "In our tests on compounds of Rh, Ir, Pd, Pt or Au with oxygen or a halogen, the gap in r²SCAN+rVV10 was typically 30 to 50% narrower than HSE06's, which may itself be too wide.", "With spin–orbit coupling a gap in r²SCAN+rVV10 is usually too narrow, so it needn't be nearer the real one than the gap without."], "caution": "Some of these results are doubtful; see the notes after them.", "structure": {"cell": {"a": 6.681, "c": 7.488}, "sites": [["Cs", "1a", 0, 0, 0], ["Na", "1d", "1/3", "2/3", 0.5], ["Pt", "1f", "2/3", "1/3", 0.5], ["Cl", "6l", 0.3862, 0.0467, 0.6815]], "relaxed_in": "r²SCAN+rVV10", "starting_structure": "a calculated one from the Alexandria database"}, "values": {"electron_mass_mₑ": 7.7, "electron_masses_by_direction_mₑ": {"in the ab plane": 8.2, "along c": 7.0}, "electron_density_of_states_mass_mₑ": 10, "effective_density_of_conduction_states_at_300_K_per_cm3": 8.2e+20, "conduction_bottom_at": "near k = (0.67, −0.33, 0.08)", "distance_to_the_next_conduction_band_eV": 0.03, "hole_mass_mₑ": 9.1, "hole_masses_by_direction_mₑ": {"in the ab plane": 7.6, "along c": 15}, "hole_density_of_states_mass_mₑ": 14, "effective_density_of_valence_states_at_300_K_per_cm3": 1.3e+21, "valence_top_at": "M", "distance_to_the_next_valence_band_eV": 0.01}, "ground_state": {"method": "r²SCAN+rVV10", "program": "dft", "energy_above_hull_meV_per_atom": 89, "magnetic_order": "none"}, "notes_on_the_results": {"on_the_method": {"known_error": "We have no test on bands as narrow as its electrons' and holes', whose masses depend strongly on the functional, and whose real carriers often hop as small polarons."}}, "run_times": {"this_property": ["r²SCAN+rVV10 single point with band energies, 3 runs (9 atoms, 48 k-points): from 12 s (bands at 1 k-point) to 29 s (bands at 47 k-points) on 4 vCPUs (Intel Xeon), summing to 63 s.", "r²SCAN+rVV10 single point with band energies, 3 runs (9 atoms, 48 k-points): from 26 s (bands at 320 k-points) to 28 s (bands at 184 k-points) on 16 vCPUs (Intel Xeon), summing to 80 s.", "BoltzTraP2, band interpolation and Boltzmann transport (9 atoms, 8 bands, 232 irreducible k-points): 6 s on 4 vCPUs (AMD EPYC).", "Together these used 26 vCPU-minutes."]}}